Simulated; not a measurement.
{"formula": "Zn4Te3Se", "space_group": "P-43m", "property": "doping limits", "method": {"name": "r²SCAN+rVV10 supercells of the charged native defects, at one k-point, corrected for their size, and set against HSE06's band edges", "program": "VASP 6.6.1, with our DFT code for the band edges and the permittivity, and pydefect 0.10.1 for the correction", "known_error": "Where two crystals' limits differed by 0.75 eV or more, the one with the lower value had reached the higher measured carrier density in 26 of 26 p-type pairs, mostly against three oxides, and 36 of 47 n-type ones, and in wide gaps the limits can be too hopeful by 0.7 eV or more."}, "notes": ["The limits are from vacancies of Zn, Te and Se; interstitial Zn, Te and Se; the antisites Se on Zn, Te on Zn, Zn on Se and Zn on Te. Net charges are in brackets, with any spin. With its electrons paired, each is taken at its usual charges, or, if it has none, at growing charges of both signs, up to one that is too great for it, and beyond 4 only as far as its ions' full charges lead. Unpaired electrons are tried where one of those states has a level for them. A listed state needn't be the defect's stable one anywhere in the gap, and at a high charge may include carriers that the host traps beside it. The supercell has 48 atoms, and its images lie 10.3 Å apart. There, at one mean-value k-point, away from Γ, VASP relaxed 53 defect structures with PBEsol, and then, with r²SCAN+rVV10, each defect's best at each charge that it held. A relaxation stops, often at its first step in the second functional, once it is predicted to gain under 4 meV more in the first or 8 meV in the second, and that gain is counted. One that runs out of steps may have up to 50 meV left. The size correction (after Kumagai and Oba) uses a static permittivity of 10.2.", "A limit is the Fermi level at which the first of these native defects costs nothing, and says nothing of whether a dopant dissolves or is shallow.", "The remaining notes are on the crystal's structure and ground state.", "The gap in r²SCAN+rVV10 is typically 20 to 30% too narrow, by our tests.", "With spin–orbit coupling a gap in r²SCAN+rVV10 is usually too narrow, so it needn't be nearer the real one than the gap without."], "caution": "Some of these results are doubtful; see the notes after them.", "values": {"host_band_gap_eV": 2.08, "p_type_limit_above_valence_band_eV": -0.56, "n_type_limit_below_conduction_band_eV": 0.19, "growth_for_these_limits": "the best for each doping"}, "structure": {"cell": {"a": 5.974}, "sites": [["Zn", "4e", 0.2406, 0.2406, 0.2406], ["Te", "3c", 0, 0.5, 0.5], ["Se", "1a", 0, 0, 0]], "relaxed_in": "r²SCAN+rVV10", "starting_structure": "an ordered model of a disordered alloy, made by putting other elements into a structure from the Materials Project or the Crystallography Open Database and relaxing it with the learned potential PET-OMat"}, "ground_state": {"method": "r²SCAN+rVV10", "program": "our DFT code", "energy_above_hull_meV_per_atom": 18, "magnetic_order": "none"}, "notes_on_the_results": {"notes": ["Aligned by the mean electrostatic potential, HSE06's valence-band top lies 0.27 eV below r²SCAN+rVV10's, and its conduction-band bottom 0.24 eV above r²SCAN+rVV10's, whose gap is 1.58 eV with the supercell's settings. These values leave out spin–orbit coupling, which narrows the ground state's gap by 0.24 eV. The chemical potentials are bounded by the crystal's competing phases, calculated in our DFT code with r²SCAN+rVV10 at 0 K. Any lower form of its own formula is ignored. These energies put the crystal 18 meV per atom above its competing phases of other formulas, which is within the functional's error, so it is taken as level with them, which narrows the chemical potentials' range or fixes them.", "p-type limit: −0.56 eV, counted from the valence-band top into the gap, and so inside the band. Only with the Fermi level there would interstitial Zn (2+) cost nothing. This is with chemical potentials, counted from the elements at 0 K, of −1.07 eV for Zn, 0.00 eV for Te and −0.59 eV for Se, in equilibrium with elemental Te, solid ZnSe from the Materials Project and solid ZnTe from the Materials Project.", "In that growth, with the Fermi level at the valence-band top, the formation energies, in the order in which the donors would pin it, are 1.12 eV for interstitial Zn (2+), 1.19 eV for Te on Zn (2+), 1.45 eV for the Se vacancy (2+), 1.69 eV for the Te vacancy (2+), 1.85 eV for Se on Zn (2+), 3.98 eV for Zn on Se (4+), 3.83 eV for Zn on Se (3+, spin 1/2), 1.48 eV for Te on Zn (+, spin 1/2), 3.13 eV for Zn on Se (2+), 3.35 eV for Zn on Te (2+), 1.87 eV for Se on Zn (+, spin 1/2), 2.42 eV for interstitial Zn (+, spin 1/2), 3.84 eV for Zn on Se (+, spin 1/2) and 4.03 eV for Zn on Te (+, spin 1/2). Where a defect costs more at a greater charge, by these energies it never takes that charge with the Fermi level in the gap. Interstitial Zn (2+) has 1 Se at 2.55 Å, 3 Te at 2.66 Å and 3 Zn at 3.03 Å.", "n-type limit: 0.19 eV, counted from the conduction-band bottom into the gap. With the Fermi level there, the Zn vacancy (2−) costs nothing. By HSE06's edges that is too near the edge to tell whether n-type doping is hindered. This is with chemical potentials, counted from the elements at 0 K, of 0.00 eV for Zn, −1.07 eV for Te and −1.66 eV for Se, in equilibrium with elemental Zn, solid ZnSe from the Materials Project and solid ZnTe from the Materials Project.", "In that growth, with the Fermi level at the conduction-band bottom, the formation energies, in the order in which the acceptors would pin it, are −0.37 eV for the Zn vacancy (2−), 1.86 eV for the Se vacancy (3−, spin 1/2), 1.30 eV for the Te vacancy (2−), 1.31 eV for the Se vacancy (2−), 1.97 eV for the Te vacancy (3−, spin 1/2), 3.08 eV for Zn on Se (4−), 2.47 eV for Zn on Se (3−, spin 1/2), 2.57 eV for Zn on Te (3−, spin 1/2), 1.76 eV for Zn on Te (2−), 1.80 eV for Zn on Se (2−), 4.28 eV for Zn on Te (4−), 1.08 eV for the Zn vacancy (−, spin 1/2), 3.46 eV for interstitial Se (2−), 1.93 eV for Zn on Te (−, spin 1/2), 1.96 eV for Zn on Se (−, spin 1/2), 2.08 eV for the Se vacancy (−, spin 1/2), 2.10 eV for the Te vacancy (−, spin 1/2), 4.93 eV for interstitial Te (2−), 4.00 eV for interstitial Se (−, spin 1/2) and 5.16 eV for interstitial Te (−, spin 1/2). Where a defect costs more at a greater charge, by these energies it never takes that charge with the Fermi level in the gap. Around the Zn vacancy (2−), its nearest Se (at first 2.49 Å away) moves about 0.05 Å inwards, and its 3 nearest Te (at first 2.62 Å away) move about 0.2 Å inwards.", "Se on Zn (4+), Se on Zn (3+), Te on Zn (4+), Te on Zn (3+), Zn on Te (4+) and Zn on Te (3+) are left out, since each doesn't hold that charge here, and takes electrons from the valence band or from distant atoms. Whether a defect holds a charge was tested only in PBEsol or r²SCAN, so a state that is left out might be held with the Fermi level between r²SCAN's band edge and HSE06's. The p-type limit lies beyond r²SCAN's own band edge, so such a state could pin the Fermi level sooner. A hole or an electron in a wide orbital that is made of a band's own states is taken to move with that band's edge from r²SCAN to HSE06. The formation energies above include that change, which is 0.48 eV for Zn on Te (4−)."]}, "run_times": {"this_property": ["Our DFT code, r²SCAN single point, 2 runs (8 atoms): 5 s (54 k-points) and 8 s (256 k-points) on 4 vCPUs (AMD EPYC 9R45).", "Our DFT code, r²SCAN single point with band energies, 3 runs (8 atoms): from 6 s (5×5×5 k-mesh, bands at 4 k-points) to 14 s (54 k-points, bands at 19 k-points) on 4 vCPUs, summing to 33 s.", "Our DFT code, HSE06 single point with band energies (8 atoms, 54 k-points, bands at 1 k-point): 15 s on 16 vCPUs (AMD EPYC).", "Our DFT code, r²SCAN DFPT Γ-point phonons, permittivity and Born charges with their ground state (8 atoms, 5×5×5 k-mesh, 5×5×5 k-mesh for the density and further k-points of its own for the field's response): 30 s on 16 vCPUs (AMD EPYC).", "pydefect, finite-size charge corrections, 87 runs: 2 to 4 s each on 4 vCPUs, summing to 3.2 min.", "Its runs, timed or not, include those on the perfect crystal, and any on an element, but not those behind its hull of competing phases."]}}